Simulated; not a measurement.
{"formula": "NaLi2Sb", "space_group": "Fm-3m", "property": "shifts of the vibrations at Γ with pressure", "method": {"name": "harmonic modes at Γ, from force constants by perturbation theory in r²SCAN, in cells with 2% less and more volume, with the shape and atoms relaxed", "program": "The DFT code, with our own scripts for the modes and their slopes", "known_error": "In our tests on 14 insulators without moments, half of 62 measured slopes, all under 10 cm⁻¹ per GPa, were met within 0.4, and nine in ten within 1.1."}, "notes": ["A Grüneisen parameter is −d ln ν/d ln V, and a slope is that times the frequency over the bulk modulus, both at zero pressure and 0 K.", "In our tests, two codes' Grüneisen parameters differed by up to 0.15 for lines above 170 cm⁻¹, and mostly by up to 0.4 for those from 90 to 150, and none under 90 was compared. For a line near 90 cm⁻¹ that pressure softens fast, they were −5.9 and −4.4.", "Polar modes are taken at their transverse frequencies.", "The values leave out spin–orbit coupling.", "The remaining notes are on the crystal's structure and ground state.", "With spin–orbit coupling a gap in r²SCAN is usually too narrow, so it needn't be nearer the real one than the gap without."], "caution": "The crystal's structure or ground state is in some doubt; see the notes after the results.", "structure": {"cell": {"a": 6.809}, "sites": [["Na", "4a", 0, 0, 0], ["Li", "8c", 0.25, 0.25, 0.25], ["Sb", "4b", 0.5, 0.5, 0.5]], "relaxed_in": "r²SCAN", "starting_structure": "a calculated one from the Materials Project"}, "values": {"highest_mode_slope_cm-1_per_GPa": 12.1, "highest_mode_gruneisen_parameter": 1.25, "least_gruneisen_parameter_of_modes_from_50_cm-1": 1.25, "modes": [{"frequency_cm-1": 138, "symmetry": "T1u", "allowed_in": "infrared", "gruneisen_parameter": 2.1, "slope_cm-1_per_GPa": 9.2, "kinetic_energy_and_motion": "Na 73%, Sb 21%"}, {"frequency_cm-1": 285, "symmetry": "T1u", "allowed_in": "infrared", "gruneisen_parameter": 1.33, "slope_cm-1_per_GPa": 12.2, "kinetic_energy_and_motion": "Li 85%; stretches Li–Sb"}, {"frequency_cm-1": 300, "symmetry": "T2g", "allowed_in": "Raman", "gruneisen_parameter": 1.25, "slope_cm-1_per_GPa": 12.1, "kinetic_energy_and_motion": "Li 100%; stretches Li–Sb"}], "bulk_modulus_GPa": 31}, "ground_state": {"method": "r²SCAN", "program": "dft", "energy_above_hull_meV_per_atom": 0, "magnetic_order": "none"}, "notes_on_the_results": {"notes": ["A separate calculation of its harmonic spectrum, by frozen waves, found no imaginary mode at its own wavevectors.", "The remaining notes are on the crystal's structure and ground state.", "Without spin–orbit coupling, a narrow gap in r²SCAN of a compound of Sb, Te, Hg or Tl can be too wide as well as too narrow."]}, "run_times": {"this_property": ["r²SCAN relaxation in a fixed cell, 3 runs (4 atoms, 8×8×8 k-mesh, 1 step): 5 to 8 s each on 4 vCPUs (AMD EPYC), summing to 18 s.", "r²SCAN DFPT Γ-point phonons with their ground state, 3 runs (4 atoms, 6×6×6 k-mesh): 13 to 16 s each on 4 vCPUs (Intel Xeon), summing to 44 s.", "Together these used 4.1 vCPU-minutes."]}}